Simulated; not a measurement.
{"formula": "Fe3Al2Si3", "space_group": "P-1", "property": "effective masses", "method": {"name": "r²SCAN without spin–orbit coupling or phonons, as the bare bands' conductivity masses, averaged over each edge's carriers at 300 K", "program": "The DFT code and BoltzTraP2 26.3.1"}, "notes": ["A carrier's mass is the harmonic mean over directions.", "The distance to the next band is the least at one k-point, among the states within 0.1 eV of the edge.", "Coordinates of k are in the reciprocal axes of the conventional cell.", "The remaining notes are on the crystal's structure and ground state.", "In an intermetallic compound, boride, carbide or silicide of a transition metal, the gap in r²SCAN can be too wide as well as too narrow."], "caution": "Some of these results are doubtful; see the notes after them.", "structure": {"cell": {"a": 4.561, "b": 6.27, "c": 7.392, "alpha": 101.85, "beta": 106.78, "gamma": 100.58}, "sites": [["Fe", "2i", 0.0393, 0.2914, 0.4143], ["Fe", "2i", 0.1345, 0.3181, 0.0569], ["Fe", "2i", 0.3645, 0.028, 0.2328], ["Al", "2i", 0.0503, 0.6443, 0.272], ["Al", "2i", 0.4135, 0.6749, 0.0512], ["Si", "2i", 0.1802, 0.9771, 0.8876], ["Si", "2i", 0.2752, 0.0411, 0.5322], ["Si", "2i", 0.4582, 0.587, 0.6521]], "relaxed_in": "r²SCAN", "starting_structure": "a measured one from the Crystallography Open Database"}, "values": {"electron_mass_mₑ": 3.3, "electron_masses_by_direction_mₑ": {"at 28° from a": 1.8, "at 7° from c": 4.4, "at 15° from the normal to the ac plane": 9.2}, "electron_density_of_states_mass_mₑ": 5.7, "effective_density_of_conduction_states_at_300_K_per_cm3": 3.4e+20, "conduction_bottom_at": "zone-boundary point k = (0, 0.5, 0)", "distance_to_the_next_conduction_band_eV": 0.06, "hole_mass_mₑ": 0.69, "hole_masses_by_direction_mₑ": {"at 20° from the normal to the ac plane": 0.51, "at 23° from c": 0.63, "at 39° from the normal to the bc plane": 1.3}, "hole_density_of_states_mass_mₑ": 1.3, "effective_density_of_valence_states_at_300_K_per_cm3": 3.6e+19, "valence_top_at": "near k = (−0.35, 0.35, 0.05)", "distance_to_the_next_valence_band_eV": 0.31}, "measured": ["Measured: hole mass 0.7 m_e (polycrystal, 300 K, density-of-states mass from Seebeck coefficient and Hall density)."], "ground_state": {"method": "r²SCAN", "program": "dft", "energy_above_hull_meV_per_atom": 0, "magnetic_order": "none"}, "notes_on_the_results": {"notes": ["HSE06 puts the conduction bottom near k = (−0.51, 0.39, 0.52), so the electrons' masses may differ from these.", "The gap of these bands, 0.41 eV, is well under HSE06's with spin–orbit coupling, 1.00, but HSE06 can overstate the gaps of such compounds, so either may be the nearer."], "on_the_method": {"known_error": "We have no test on bands as narrow as its electrons', whose masses depend strongly on the functional, and whose real carriers often hop as small polarons."}}, "run_times": {"this_property": ["r²SCAN single point with band energies, 6 runs (16 atoms, 140 k-points): from 11 s (bands at 1 k-point) to 29 s (bands at 273 k-points) on 16 vCPUs, summing to 1.8 min.", "BoltzTraP2, band interpolation and Boltzmann transport (16 atoms, 6 bands, 628 irreducible k-points): 11 s on 4 vCPUs (AMD EPYC).", "Together these used 30 vCPU-minutes."]}}